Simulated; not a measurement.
{"material": "amorphous SiO₂/largely crystalline HfO₂ with an oxide layer of 75% Al and 25% P", "family": "dipole layers between amorphous silica and largely crystalline hafnia", "design": {"dopant": "Al", "codopant": "P", "share": 25}, "added_cations_1e14_per_cm2": {"Al": 5.44, "P": 1.81}, "method": "Learned potentials made this structure. NEP89 quenched the two films, and PET-MAD relaxed them, and then, with every mass set to 25 u, melted the middle of the stack at 5000 K, held it at 3200 K for 4.5 ps, cooled it to 1400 K in 9 ps and then to 100 K, and relaxed it. r²SCAN at 500 eV (PAW, Γ point, dipole correction) then relaxed it for up to 12 steps, towards 0.12 eV/Å. Atoms tagged 0 stayed where the potentials put them, and those tagged 2 moved as one body. The undoped stacks' and crystalline oxides' values were calculated beforehand in the DFT code, with the same PAW files. A threshold shift is the vacuum step of a blank, which is the same stack with a layer of HfO₂, less this stack's. In trials with P alone, no chain of bonds joined the silica to the hafnia in 3 of 16 cells. The shift of such a cell is that of two separate faces with the oxide between them, and not of a bonded gate stack.", "check_against_measurements": "This method missed its check: for six elements, differences between mean shifts were 0.32 V off, where 0.25 was allowed and predicting no change gives 0.44. That supports a large change's direction, and not its size. The other quantities are unchecked. Measured with Al alone, in other stacks: +40 mV for each 10¹⁴/cm² (Suarez-Segovia et al., IEEE Electron Device Letters), and +0.12 V for 0.56 nm of its oxide (Zheng et al., IEEE Transactions on Electron Devices, 2022). No measured shift was compared for P.", "limits": "There is no silicon channel, gate metal or fixed charge, and the layer was put at the interface by hand. The potentials have no explicit long-range electrostatics. PET-MAD's energies favour large dipoles more than r²SCAN's do, so it probably exaggerates differences between layers. The slab's free faces can set its gap. The melt's height is fixed by an assumed volume for each oxide, which the added thickness mostly repeats.", "note": "This is one small glass. Its step scatters from glass to glass by 0.6 to 1.2 V, depending on the layer, so only the mean of many is a prediction. A state's shares are as the DFT code divides it among the atoms, and another division would give other shares.", "zero_of_the_shifts": "The blank only adds HfO₂ to HfO₂, which should shift nothing, yet its vacuum step lies 0.26 ± 0.05 V from that of the stack with no layer, for an unknown cause. So the zero of these shifts is unsure by about that much, and those from the blank were mostly more negative than the measured ones.", "threshold_shift_of_all_cells_V": {"mean": 0.041, "standard_error": 0.094, "cells": 127, "mean_from_the_stack_with_no_layer": 0.302}, "r2SCAN": {"vacuum_step_hafnia_less_silica_eV": -1.396, "slab_gap_eV": 4.278, "highest_filled_state_shares": {"O": 0.94, "Si": 0.0, "Hf": 0.06, "Al": 0.0, "P": 0.0}, "lowest_empty_state_shares": {"O": 0.45, "Si": 0.0, "Hf": 0.54, "Al": 0.01, "P": 0.0}, "threshold_shift_V": 0.421, "largest_force_left_eV_per_angstrom": 0.058, "dopants": {"Al": {"effective_coordination_number": 4.08, "oxygen_bond_angstrom": 1.784, "share_of_its_oxygens_on_Si": 0.16, "share_of_its_oxygens_on_Hf": 0.53}, "P": {"effective_coordination_number": 3.97, "oxygen_bond_angstrom": 1.533, "share_of_its_oxygens_on_Si": 0.12, "share_of_its_oxygens_on_Hf": 0.38}}, "Si_O_Si_bridges": 46, "oxygens_on_one_Si": 4, "O_O_bonds": 0}, "structure_from_the_learned_potentials": {"cell_angstrom": [10.5, 10.5, 29.0], "elements": "O O O O O O Si O Si Si Si O O O O O Si Si Si O O O O O O Si Si Si O O O Si O O O O Si O O O O Si O O O O Si Si O O Si Si O O Si O O O O O Si Si Si Si O O O Si O O O Si O O Hf O O Hf O Hf O O O Hf O Hf O O O O Hf O Hf Hf Hf Hf O O O O O O Hf O O O Hf O Hf O O O O Hf O O Hf Hf O O O Hf O O Hf O Hf O O O Hf Hf O O O Hf Hf O O O O Hf O O O O Al O Al O O O O O P Al Al O O Al Al O O O P O", "tags": "1011100110110100010100100110001000010111100100001000111100111110010101012111221222212211122121112112112221111211222212122112211221112212211122211111111111111111111111", "positions_angstrom": [[7.811, 2.638, 9.739], [5.072, 6.774, 6.45], [5.705, 5.768, 9.767], [7.925, 4.327, 11.661], [0.535, 8.338, 11.81], [7.881, 7.636, 6.112], [1.552, 8.604, 6.455], [5.889, 8.107, 10.914], [4.08, 5.632, 9.792], [4.148, 9.952, 6.287], [8.111, 0.16, 11.65], [3.622, 7.083, 10.516], [2.979, 3.093, 6.357], [3.603, 1.989, 12.355], [3.766, 5.393, 8.179], [9.77, 1.144, 8.544], [4.413, 2.364, 6.588], [4.431, 8.049, 11.608], [8.202, 1.289, 8.948], [3.572, 4.372, 10.707], [1.189, 4.68, 7.939], [5.832, 3.13, 6.28], [1.758, 0.235, 12.044], [2.469, 7.542, 7.319], [9.342, 5.638, 5.391], [0.704, 6.774, 11.512], [3.318, 0.499, 11.757], [9.357, 4.074, 5.838], [6.7, 7.83, 8.304], [0.802, 9.751, 7.318], [1.052, 6.526, 9.94], [0.252, 5.694, 8.8], [4.373, 0.968, 5.74], [9.897, 6.681, 7.799], [2.63, 5.498, 5.856], [8.021, 6.714, 10.327], [3.447, 0.871, 8.741], [7.635, 1.642, 12.15], [0.665, 9.815, 9.834], [5.677, 3.087, 11.279], [9.869, 5.999, 11.961], [7.42, 2.819, 6.56], [1.883, 1.278, 8.558], [4.314, 4.338, 13.248], [0.444, 3.66, 5.75], [4.423, 2.023, 8.177], [1.805, 4.212, 6.482], [0.62, 0.262, 8.558], [7.547, 9.478, 12.551], [3.784, 10.035, 7.88], [9.432, 7.019, 6.259], [6.34, 7.835, 6.726], [4.026, 9.559, 12.091], [9.683, 4.808, 9.656], [6.576, 7.142, 9.784], [2.73, 6.075, 15.006], [8.34, 2.939, 5.152], [7.462, 1.465, 7.493], [4.148, 7.31, 13.087], [3.803, 0.632, 10.244], [4.252, 3.451, 11.916], [8.816, 5.416, 10.885], [2.654, 7.0, 13.647], [3.541, 6.37, 6.905], [8.438, 3.956, 7.236], [7.832, 0.082, 10.01], [2.795, 9.296, 5.582], [7.256, 2.922, 11.228], [5.598, 9.187, 6.162], [9.728, 0.17, 11.899], [0.24, 7.899, 5.716], [0.54, 9.888, 11.424], [7.805, 3.084, 21.83], [1.407, 2.503, 17.805], [2.409, 6.699, 19.772], [3.256, 6.27, 17.812], [7.805, 10.086, 21.83], [3.967, 1.331, 22.327], [1.284, 4.643, 19.727], [1.301, 6.58, 23.422], [7.849, 1.333, 23.787], [10.333, 6.582, 22.028], [10.332, 3.082, 22.03], [7.75, 3.052, 19.721], [2.596, 4.83, 23.798], [1.302, 3.08, 23.423], [3.598, 8.269, 20.238], [3.581, 9.799, 18.147], [9.004, 1.281, 20.19], [7.848, 4.832, 23.785], [6.556, 3.079, 23.417], [4.102, 3.132, 18.08], [9.219, 4.831, 22.315], [2.57, 2.897, 19.638], [4.831, 5.02, 18.273], [10.184, 8.385, 18.579], [0.155, 1.33, 23.843], [0.764, 10.091, 18.253], [1.122, 8.383, 20.048], [5.409, 1.329, 23.848], [5.827, 9.74, 16.952], [0.921, 6.741, 18.296], [1.302, 10.079, 23.423], [0.155, 4.832, 23.844], [2.555, 6.584, 21.841], [9.218, 3.244, 18.402], [7.334, 0.75, 16.782], [8.922, 4.918, 20.227], [7.494, 9.988, 19.769], [10.331, 10.08, 22.032], [1.81, 8.343, 14.063], [3.724, 1.288, 20.217], [5.08, 10.08, 22.035], [6.556, 6.579, 23.416], [2.596, 1.334, 23.799], [5.408, 8.329, 23.848], [5.662, 7.315, 16.162], [9.219, 1.331, 22.315], [1.247, 1.381, 20.047], [2.554, 3.085, 21.84], [7.806, 6.584, 21.83], [7.468, 6.658, 19.649], [0.744, 7.806, 16.193], [2.596, 8.333, 23.797], [3.968, 8.33, 22.325], [8.962, 8.366, 20.2], [10.232, 4.992, 18.548], [5.409, 4.83, 23.848], [7.848, 8.332, 23.784], [6.056, 2.124, 16.242], [2.382, 10.057, 19.773], [10.342, 1.358, 18.559], [0.154, 8.329, 23.845], [5.08, 3.08, 22.035], [3.817, 4.956, 20.074], [6.556, 10.079, 23.417], [9.219, 8.33, 22.314], [0.837, 4.824, 16.646], [6.89, 1.33, 18.828], [6.452, 8.38, 19.878], [5.08, 6.579, 22.033], [3.967, 4.83, 22.326], [2.554, 10.086, 21.841], [6.51, 4.633, 19.391], [8.531, 9.742, 18.076], [3.99, 8.526, 16.014], [3.924, 4.675, 14.869], [1.839, 6.212, 12.519], [1.788, 6.342, 16.696], [3.825, 0.604, 16.09], [8.305, 0.106, 14.978], [5.113, 5.344, 15.99], [0.427, 2.354, 14.966], [6.12, 6.698, 17.972], [4.262, 9.829, 16.807], [1.368, 3.188, 16.124], [4.34, 2.255, 16.524], [0.573, 10.13, 15.224], [8.926, 6.631, 18.249], [9.927, 0.986, 15.237], [8.08, 9.03, 14.142], [9.262, 1.399, 16.812], [3.15, 3.294, 15.64], [9.73, 8.281, 14.243], [0.537, 8.652, 14.921], [7.035, 7.926, 15.002]]}, "structure_after_r2SCAN": {"cell_angstrom": [10.5, 10.5, 29.0], "elements": "O O O O O O Si O Si Si Si O O O O O Si Si Si O O O O O O Si Si Si O O O Si O O O O Si O O O O Si O O O O Si Si O O Si Si O O Si O O O O O Si Si Si Si O O O Si O O O Si O O Hf O O Hf O Hf O O O Hf O Hf O O O O Hf O Hf Hf Hf Hf O O O O O O Hf O O O Hf O Hf O O O O Hf O O Hf Hf O O O Hf O O Hf O Hf O O O Hf Hf O O O Hf Hf O O O O Hf O O O O Al O Al O O O O O P Al Al O O Al Al O O O P O", "tags": "1011100110110100010100100110001000010111100100001000111100111110010101012111221222212211122121112112112221111211222212122112211221112212211122211111111111111111111111", "positions_angstrom": [[7.872, 2.643, 9.746], [5.072, 6.774, 6.45], [5.77, 5.742, 9.732], [8.044, 4.308, 11.709], [0.704, 8.343, 11.83], [7.881, 7.636, 6.112], [1.552, 8.604, 6.455], [5.995, 8.096, 10.898], [4.146, 5.619, 9.779], [4.148, 9.952, 6.287], [8.233, 0.148, 11.662], [3.709, 7.084, 10.483], [2.979, 3.093, 6.357], [3.746, 1.969, 12.355], [3.766, 5.393, 8.179], [9.77, 1.144, 8.544], [4.413, 2.364, 6.588], [4.537, 8.034, 11.579], [8.202, 1.289, 8.948], [3.669, 4.352, 10.702], [1.189, 4.68, 7.939], [5.832, 3.13, 6.28], [1.868, 0.232, 12.051], [2.469, 7.542, 7.319], [9.342, 5.638, 5.391], [0.813, 6.773, 11.522], [3.428, 0.484, 11.762], [9.357, 4.074, 5.838], [6.7, 7.83, 8.304], [0.802, 9.751, 7.318], [1.088, 6.517, 9.933], [0.252, 5.694, 8.8], [4.373, 0.968, 5.74], [9.897, 6.681, 7.799], [2.63, 5.498, 5.856], [8.086, 6.684, 10.314], [3.447, 0.871, 8.741], [7.742, 1.624, 12.164], [0.73, 9.807, 9.826], [5.79, 3.077, 11.264], [9.951, 6.04, 11.969], [7.42, 2.819, 6.56], [1.883, 1.278, 8.558], [4.478, 4.331, 13.227], [0.444, 3.66, 5.75], [4.423, 2.023, 8.177], [1.805, 4.212, 6.482], [0.62, 0.262, 8.558], [7.753, 9.44, 12.584], [3.784, 10.035, 7.88], [9.432, 7.019, 6.259], [6.34, 7.835, 6.726], [4.14, 9.54, 12.073], [9.73, 4.788, 9.678], [6.644, 7.113, 9.769], [2.997, 6.003, 14.998], [8.34, 2.939, 5.152], [7.462, 1.465, 7.493], [4.319, 7.248, 13.026], [3.84, 0.619, 10.231], [4.37, 3.437, 11.905], [8.897, 5.416, 10.917], [2.856, 6.906, 13.628], [3.541, 6.37, 6.905], [8.438, 3.956, 7.236], [7.879, 0.083, 10.03], [2.795, 9.296, 5.582], [7.366, 2.913, 11.254], [5.598, 9.187, 6.162], [9.853, 0.187, 11.872], [0.24, 7.899, 5.716], [0.659, 9.887, 11.417], [8.237, 2.976, 21.861], [1.834, 2.432, 17.841], [2.819, 6.613, 19.798], [3.642, 6.184, 17.817], [8.236, 9.977, 21.861], [4.398, 1.222, 22.358], [1.706, 4.555, 19.767], [1.733, 6.471, 23.453], [8.28, 1.224, 23.818], [10.765, 6.473, 22.059], [10.764, 2.973, 22.061], [8.168, 2.938, 19.752], [3.028, 4.722, 23.829], [1.733, 2.971, 23.454], [4.012, 8.175, 20.258], [3.875, 9.692, 18.132], [9.425, 1.18, 20.219], [8.28, 4.723, 23.816], [6.987, 2.97, 23.448], [4.515, 3.049, 18.087], [9.65, 4.722, 22.345], [3.014, 2.802, 19.671], [5.232, 4.934, 18.294], [10.563, 8.289, 18.596], [0.587, 1.221, 23.874], [1.109, 10.01, 18.326], [1.522, 8.281, 20.077], [5.841, 1.22, 23.879], [6.148, 9.641, 16.999], [1.317, 6.652, 18.337], [1.733, 9.97, 23.454], [0.586, 4.723, 23.875], [2.987, 6.475, 21.872], [9.63, 3.148, 18.428], [7.696, 0.621, 16.834], [9.338, 4.802, 20.262], [7.89, 9.842, 19.804], [10.763, 9.971, 22.062], [2.08, 8.274, 14.079], [4.153, 1.187, 20.233], [5.511, 9.971, 22.066], [6.987, 6.47, 23.447], [3.028, 1.225, 23.83], [5.84, 8.22, 23.879], [6.021, 7.263, 16.212], [9.65, 1.222, 22.346], [1.677, 1.303, 20.096], [2.985, 2.976, 21.87], [8.238, 6.475, 21.86], [7.874, 6.525, 19.685], [1.064, 7.729, 16.235], [3.028, 8.224, 23.827], [4.4, 8.221, 22.356], [9.374, 8.274, 20.236], [10.649, 4.896, 18.592], [5.84, 4.721, 23.878], [8.279, 8.223, 23.815], [6.441, 2.009, 16.275], [2.76, 9.95, 19.812], [10.774, 1.312, 18.618], [0.586, 8.22, 23.876], [5.511, 2.971, 22.066], [4.25, 4.864, 20.091], [6.987, 9.97, 23.448], [9.651, 8.221, 22.345], [1.225, 4.744, 16.689], [7.305, 1.213, 18.867], [6.853, 8.237, 19.949], [5.512, 6.47, 22.064], [4.398, 4.721, 22.357], [2.985, 9.977, 21.871], [6.927, 4.515, 19.395], [8.828, 9.527, 18.068], [4.327, 8.456, 15.998], [4.227, 4.638, 14.88], [1.954, 6.18, 12.518], [2.145, 6.276, 16.726], [4.181, 0.537, 16.112], [8.656, 0.063, 14.986], [5.448, 5.309, 15.957], [0.753, 2.291, 15.056], [6.518, 6.592, 17.996], [4.588, 9.744, 16.811], [1.751, 3.118, 16.165], [4.728, 2.181, 16.529], [0.91, 10.06, 15.286], [9.328, 6.51, 18.291], [10.268, 0.917, 15.308], [8.382, 9.0, 14.152], [9.629, 1.226, 16.913], [3.524, 3.227, 15.666], [10.024, 8.238, 14.299], [0.84, 8.588, 14.97], [7.353, 7.894, 15.025]]}, "run_times": ["melt and quench of 2 cells with the learned potential PET-MAD, 64 runs (166 atoms): 2,057 to 5,194 s each on 4 vCPUs (AMD EPYC, Intel Xeon).", "r²SCAN relaxation, 127 runs (166 atoms): 99 to 726 s each on 16 vCPUs (AMD EPYC, Intel Xeon).", "HSE06 single point, 4 runs (166 atoms): 439 to 823 s each on 16 vCPUs (AMD EPYC, Intel Xeon)."]}